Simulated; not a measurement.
{"formula": "PbSnTe2", "space_group": "R-3m", "property": "band gap", "method": {"name": "HSE06, without phonons or spin–orbit coupling, but for the values that name the coupling", "program": "dft", "known_error": "In our tests on 56 compounds of Tl, Pb or Bi, HSE06 without spin–orbit coupling missed the measured gap by 0.5 eV on average, and was usually too wide."}, "notes": ["The change that spin–orbit coupling makes to the gap is from HSE06 made self-consistent with it.", "The gap with the coupling is the one to compare with measurement.", "In our tests on 16 gaps under 4 eV, HSE06 with the coupling was 0.2 eV narrower than measured on average, and it can be 1 eV narrower in an ionic crystal.", "Coordinates of k are in the reciprocal axes of the conventional cell."], "caution": "Some of these results are doubtful; see the notes after them.", "values": {"band_gap_eV": 0.66, "gap_type": "direct", "valence_top_at": "zone-boundary point k = (0, 0.5, 1)", "conduction_bottom_at": "zone-boundary point k = (0, 0.5, 1)", "least_direct_gap_eV": 0.66, "band_gap_with_spin_orbit_eV": 0.06, "least_direct_gap_with_spin_orbit_eV": 0.06}, "structure": {"cell": {"a": 4.534, "c": 22.218}, "sites": [["Pb", "3a", 0, 0, 0], ["Sn", "3b", 0, 0, 0.5], ["Te", "6c", 0, 0, 0.2473]], "relaxed_in": "r²SCAN+rVV10", "starting_structure": "a calculated one from the Materials Project"}, "ground_state": {"method": "r²SCAN+rVV10", "program": "dft", "energy_above_hull_meV_per_atom": 5, "band_gap_eV": 0.52, "band_gap_with_spin_orbit_eV": 0.0, "magnetic_order": "none"}, "notes_on_the_results": {"notes": ["The conduction bands are as low at Γ, to within 0.01 eV.", "In so narrow a gap the coupling may have inverted the bands, which this calculation doesn't check."]}, "run_times": {"this_property": ["HSE06 single point with band energies (4 atoms, 108 k-points, bands at 1 k-point): 16 s on 16 vCPUs (AMD EPYC).", "HSE06+SOC single point (4 atoms, 108 k-points): 48 s on 16 vCPUs (AMD EPYC).", "HSE06+SOC single point with band energies, 4 runs (4 atoms, 108 k-points): from 2.2 min (bands at 5 k-points) to 4.4 min (bands at 11 k-points) on 16 vCPUs (AMD EPYC), summing to 13 min.", "Together these used 3.6 vCPU-hours."]}}